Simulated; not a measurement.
{"title": "Dissociative adsorption, on bare W(110): GeH₄ dissociates at its bond to H", "sort": "dissociative adsorption", "process": "Steps of this sort occur in chemical vapour and atomic layer deposition. These molecules and this surface are one of many combinations that were calculated for comparison, and need not be a working process.", "equation": "GeH₄ → GeH₃* + H*", "notation": "A star marks what is bound to the surface.", "surface": "bare W(110)", "molecules": ["GeH₄, germane"], "series": [{"series": "on several surfaces: GeH₄ dissociates at its bond to H", "what_changes": "the surface", "here": "bare W(110)"}, {"series": "on bare W(110): MH₄ dissociates at its bond to H", "what_changes": "the central atom M", "here": "Ge"}], "method": {"slab": "The slab was cut from the bulk crystal, with 4 atomic layers. The lowest 2 are held at the bulk's places. The cell has r²SCAN+rVV10's own lattice constants. For this record DFT relaxed all but the 32 held atoms of the slab's 64 (W₆₄), in a periodic cell of 10.95 by 10.95 Å at 109° (1.13 nm²) that is 25 Å high.", "dft": "Plane-wave PAW DFT in our DFT code, with a cutoff of 510 eV (around which the plane waves fade out), a 3×3 mesh of k-points centred on Γ, Gaussian smearing of 0.2 eV and a dipole correction. Each gas is one molecule in a box, at the same cutoff. Structures were converged on r²SCAN+rVV10's own forces, to 0.03 eV/Å unless a doubt says otherwise, by our optimiser, in which a learned potential only chooses the next point. Each energy is then a single point with a search for lower electronic states, magnetic ones included. The values in rev-vdW-DF2 and RPBE are such single points on r²SCAN+rVV10's structures, and not those methods' own minima or saddles. RPBE has no dispersion term, so can put a state that dispersion binds, as it does a large adsorbed molecule, far too high.", "search": "Paths were searched with the potential PET-MAD (PET-MAD-S 1.6, learned from r²SCAN without spin), with D3(BJ) added. From 8 choices of reacting atoms it relaxed 215 poses with the bonds half made, tried to climb from 32 of them to saddles, and drove the bonds from 20 other starts, and found 20 paths, repeats included. The choices were of these sorts: over one W atom; with the molecule's Ge brought to a W atom bonded to ten W, and its H to a W atom bonded to ten W; with only the ligand brought to a W atom bonded to ten W. A second learned potential made 97 further searches for saddles and relaxed 200 poses of the adsorbed gas. One of the lowest paths was then tried in DFT. A lower path, or another reaction altogether, may exist. Any barrier between the gas and the path's start wasn't searched for in DFT.", "zero_point_terms": "They are harmonic, from the vibrations of 6 atoms at and around the reacting bonds, with all the others held. Each is for r²SCAN+rVV10's own states, and needn't suit a method whose value is between others."}, "known_errors": ["This sort of step missed our check against measurements. Against 10 barriers from the gas to the dissociation of H₂, CH₄ and NH₃ on elemental metals, derived from experiments, r²SCAN+rVV10 was off by 0.34 eV on average (55% of their mean size), and too low in 9. Of 24 differences over 0.3 eV between those cases, r²SCAN+rVV10 had the right sign in 24, and was off by 0.26 eV (35%) on average. Most of the references are for a rigid face, where ours relaxes. That of H₂ on Ru is on the way in from the gas, where ours is a later saddle. No precursor was checked.", "In 97 random steps of this kind, searched with one potential, a second search with twice the tries found a path more than 0.1 eV lower, or one with no barrier, in 16, where barriers averaged 0.9 eV. Three slower ones hadn't ended, and neither search can find a mechanism that wasn't among its routes.", "On our structures, mostly of non-metals, VASP's single points repeated 133 of r²SCAN+rVV10's barriers to 0.008 eV on average (1% of their mean size), and 159 reaction energies to 0.012 eV (1%). A finer k-mesh moved such values by under 0.01 eV on average (under 1%), and by 0.17 eV at most.", "Energies are electronic ones, extrapolated to no smearing, with no zero-point, thermal or entropy terms and no spin–orbit coupling. They hold for this slab and coverage, and the slab's size wasn't varied for this case."], "doubts": ["Some of these results are doubtful; see the notes after them."], "reacting_bonds": {"site_and_mechanism": "with only the ligand brought to a W atom bonded to ten W", "bonds_to_break": ["Ge65–H66"], "pairs_that_the_search_drew_together": ["H66–W52"]}, "outcome": "No barrier was found along this path. DFT followed it downhill to the reacted state. It starts 0.20 eV below the reactants apart, with the gas's nearest atom 3.1 Å from one of the surface's.", "values": [{"quantity": "barrier from the path's start to its end", "definition": "No saddle was found, in r²SCAN+rVV10. The other methods didn't test that.", "eV": {"r²SCAN+rVV10": 0.0}}, {"quantity": "reaction energy, with further reactions", "definition": "The energy of the path's end less that of the reactants apart. It's negative where the step releases energy. The product is the minimum in which this path ends, and may not be the lowest. It isn't that of the equation as written, since other bonds have changed too (in the path's end, W50–H67, W51–Ge65, W51–H67, W52–Ge65, W55–H67, W58–H68, W62–H68, W63–Ge65 and 2 more formed, and Ge65–H67 and Ge65–H68 parted).", "eV": {"r²SCAN+rVV10": -4.78, "rev-vdW-DF2": -4.18, "RPBE": -3.46}, "agreement": "The slab's 2 methods with dispersion agree on the sign, and span 0.60 eV, or 13% of r²SCAN+rVV10's value. RPBE, without dispersion, has the same sign as r²SCAN+rVV10.", "zero_point_term_to_add_eV": {"r²SCAN+rVV10": -0.04}}], "states": {"about": "All of these are r²SCAN+rVV10's, unless a key names another method. An atom's number is its place in the cell, and a bonded neighbour is any atom within about 1.3 times the sum of the covalent radii, which at a saddle can be a mere contact. Energies count from the surface before the step, with any arriving gas far away. Stiff vibrations are the harmonic ones above 1300 cm⁻¹, of the atoms around the reacting bonds alone. Where a molecule has no bound empty level, its LUMO is a state of its box. A d band's centre is taken from 10 eV below the Fermi level to 5 eV above. The dipole is the whole cell's, and is positive where its positive end is on top.", "in_order": [{"state": "the surface before the step", "is": "a minimum", "bonded_neighbours_Å": {"W52": "10 W at 2.68 to 3.16"}, "bader_charges_e": {"W52": -0.06}, "work_function_eV": 4.99, "d_band_centres_from_the_fermi_level_eV": {"W52": -0.2}, "dipole_e_Å": 0.06}, {"state": "the arriving gas", "is": "a molecule of GeH₄", "lengths_Å": {"Ge65–H66": 1.52}, "stiff_vibrations_per_cm": [2165, 2174, 2175, 2175], "bonded_neighbours_Å": {"Ge65": "H67 1.52, H69 1.52, H68 1.52, H66 1.52", "H66": "Ge65 1.52"}, "bader_charges_e": {"Ge65": 1.32, "H66": -0.33}, "homo_lumo_gap_eV": {"r²SCAN+rVV10": 8.5}}, {"state": "the path's start", "is": "no minimum, but the point from which DFT's free relaxation began, as the potential's search placed it", "energy_eV": -0.2, "lengths_Å": {"Ge65–H66": 1.53, "H66–W52": 3.1}}, {"state": "the path's end", "is": "a minimum", "energy_eV": -4.78, "lengths_Å": {"Ge65–H66": 3.37, "H66–W52": 1.99}, "stiff_vibrations_per_cm": [2085], "bonded_neighbours_Å": {"W52": "H66 1.99, Ge65 2.50, 10 W at 2.70 to 3.31", "Ge65": "H69 1.53, W52 2.50, W63 2.50, W51 2.86, W64 2.90", "H66": "W49 1.93, W52 1.99, W53 2.03"}, "bader_charges_e": {"W52": 0.17, "Ge65": -0.12, "H66": -0.49, "sum over the atoms from the gas": -1.84}, "work_function_eV": 4.81, "dipole_e_Å": 0.17, "other_bonds_since_the_reactants": "W49–H66, W50–H67, W51–Ge65, W51–H67, W52–Ge65, W53–H66, W55–H67, W58–H68 and 4 more formed, and Ge65–H67 and Ge65–H68 parted"}]}, "structures": {"about": "Positions in Å of the reacting groups and the atoms that hold them, with the vacuum along +z. The slab is periodic in its plane, so two bonded atoms may be printed a cell apart. The minima and saddles are r²SCAN+rVV10's.", "the path's start": "W49 3.65 5.16 12.65; W50 6.39 -2.58 12.65; W51 5.48 0.00 12.65; W52 4.56 2.58 12.67; W53 6.39 5.17 12.65; W55 8.21 0.00 12.65; W58 0.91 -2.58 12.65; W62 3.65 -2.58 12.65; W63 2.74 0.00 12.65; W64 1.83 2.58 12.65; Ge65 4.21 2.37 17.10; H66 4.56 2.97 15.75; H67 5.50 1.98 17.81; H68 3.35 1.13 16.90; H69 3.45 3.40 17.92", "the path's end": "W49 3.64 5.20 12.65; W50 6.37 -2.57 12.66; W51 5.46 0.03 12.72; W52 4.61 2.64 12.68; W53 6.41 5.16 12.64; W55 8.20 0.01 12.67; W58 0.90 -2.59 12.64; W62 3.66 -2.61 12.64; W63 2.69 -0.06 12.68; W64 1.82 2.57 12.71; Ge65 3.66 1.29 14.56; H66 4.95 4.29 13.74; H67 6.76 -0.92 13.78; H68 2.34 -1.71 13.74; H69 3.66 1.28 16.08"}, "notes_on_the_results": {"doubts": ["By the path's end, W50–H67, W51–Ge65, W51–H67, W52–Ge65, W55–H67, W58–H68, W62–H68, W63–Ge65 and 2 more formed, and Ge65–H67 and Ge65–H68 parted too. The equation doesn't show that, and the energies include it."]}, "run_times": ["search for the step's paths with the learned potential PET-MAD and D3(BJ) (69 atoms): 1,446 s on 16 vCPUs (Intel Xeon).", "first guesses at the step's saddles with the learned potential PET-MAD and D3(BJ) (69 atoms): 316 s on 16 vCPUs (AMD EPYC).", "searches for saddles and their ends with a learned potential, and not DFT, 2 runs (69 atoms): 21 to 28 s each on one shared H100.", "relaxations with a learned potential, and not DFT, 2 runs (69 atoms): 35 to 51 s each on one shared H100.", "checks of the proposed structures with the learned potential PET-MAD and D3(BJ), 2 runs (69 atoms): 17 to 44 s each on 8 vCPUs (AMD EPYC, Intel Xeon).", "r²SCAN+rVV10 relaxation in our DFT code, with the learned potential PET-MAD choosing the steps, 7 runs (64 to 69 atoms): 88 to 3,791 s each on 16 vCPUs (AMD EPYC, Intel Xeon).", "r²SCAN+rVV10 single point in our DFT code, with a search for lower electronic states, 9 runs (64 to 69 atoms): 454 to 2,754 s each on 16 vCPUs (AMD EPYC, AMD EPYC 9755, Intel Xeon).", "r²SCAN+rVV10 relaxation of a molecule in our DFT code, with the learned potential PET-MAD choosing the steps (5 atoms): 17 s on 8 vCPUs (AMD EPYC).", "r²SCAN+rVV10 single point of a molecule in our DFT code, with a search for lower electronic states (5 atoms): 27 s on 8 vCPUs (AMD EPYC).", "r²SCAN+rVV10 search for saddles and their ends in our DFT code, with the learned potential PET-MAD choosing the steps (69 atoms): 1,397 s on 16 vCPUs (AMD EPYC).", "search for the lowest product with the learned potential PET-MAD and D3(BJ) (69 atoms): 234 s on 16 vCPUs (AMD EPYC).", "rev-vdW-DF2 single point of a molecule in our DFT code, with a search for lower electronic states (5 atoms): 29 s on 8 vCPUs (AMD EPYC 9755).", "RPBE single point of a molecule in our DFT code, with a search for lower electronic states (5 atoms): 15 s on 8 vCPUs (AMD EPYC 9755).", "rev-vdW-DF2 single point in our DFT code, with a search for lower electronic states, 2 runs (64 to 69 atoms): 357 to 435 s each on 16 vCPUs (AMD EPYC).", "RPBE single point in our DFT code, with a search for lower electronic states, 2 runs (64 to 69 atoms): 319 to 367 s each on 16 vCPUs (AMD EPYC).", "r²SCAN+rVV10 force constants by finite differences in our DFT code, 2 runs (64 to 69 atoms): 196 to 1,061 s each on 16 vCPUs (AMD EPYC).", "r²SCAN+rVV10 force constants by finite differences in our DFT code (5 atoms): 134 s on 8 vCPUs (AMD EPYC 9755)."]}